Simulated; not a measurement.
{"formula": "La6RhAg5", "space_group": "Cmmm", "property": "optical response and colour of a metal", "method": {"name": "r²SCAN", "program": "dft", "known_error": "In our tests on 21 metals, its reflectance near 633 nm missed the measured one by 4 percentage points in the median, but by 19 to 28 in copper, TiN and AuAl₂, and in an earlier test by 38 in VN."}, "notes": ["The spectrum is that of independent particles, without local fields or spin–orbit coupling. The free electrons' damping isn't calculated, but taken as 0.1 eV. The transitions between bands are smeared by 0.1 eV, and their lifetimes, which would smooth peaks and dips, are left out.", "A reflectance is a flat surface's at normal incidence, and the colour is that of its mirror reflection in daylight. They and ε are means over polarisations. The film is free-standing and has that mean ε, and the sunlight is AM1.5G. The sphere is far smaller than the wavelength, and a value for a range is a mean over photon energy. The dip is the lowest clear local minimum from 390 to 750 nm, and its place is only rough.", "r²SCAN puts the filled d bands of Ag too high, so any transitions from them begin too low, in a true metal by some tenths of an eV. r²SCAN misplaces the f levels of La, so the transitions from or to them are unreliable.", "The lowest plasmon is taken as the first energy at which ε₁ rises through zero with an ε₂ under 2, or under 5 if that zero is sharp. The strongest peak of energy loss can lie far higher. Over 8 eV ε₁ often grazes zero, so the plasmon can be many eV wide, and another zero could have counted. Its energy hasn't been tested against measurement."], "values": {"unscreened_plasma_energy_of_free_electrons_eV": 3.68, "least_unscreened_plasma_energy_over_polarisations_eV": 3.35, "polarisation_of_plasmon_and_onset": "along a", "lowest_plasmon_eV": 10.7, "interband_onset_eV": null, "reflectance_percent": {"450 nm": 48, "550 nm": 53, "633 nm": 46, "650 nm": 46}, "permittivity_at_633_nm": {"ε1": 1.4, "ε2": 14}, "dip_in_reflectance": {"wavelength_nm": 660, "reflectance_percent": 46}, "interband_ε2": {"0.5 eV": 67, "0.75 eV": 33, "1 eV": 20, "1.25 eV": 16, "1.5 eV": 13, "2 eV": 14, "3 eV": 9.1, "5 eV": 5.6}, "colour_CIELAB": {"L*": 77, "a*": -9, "b*": 3, "C*": 9}, "sunlight_absorbed_by_an_opaque_piece_percent": 42, "daylight_through_a_10_nm_film_percent": 28, "width_of_hyperbolic_range_eV": 0.0, "absorption_of_a_small_sphere_in_water_um2_per_um3": {"400 to 700 nm": 22, "700 to 1350 nm": 8.7}, "mean_interband_ε2_from_800_to_2500_nm": 26}, "structure": {"cell": {"a": 5.296, "b": 16.009, "c": 7.588}, "sites": [["La", "4k", 0, 0, 0.2324], ["La", "8n", 0, 0.3449, 0.2421], ["Rh", "2b", 0.5, 0, 0], ["Ag", "2c", 0.5, 0, 0.5], ["Ag", "4i", 0, 0.1833, 0], ["Ag", "4j", 0, 0.172, 0.5]], "relaxed_in": "r²SCAN", "starting_structure": "a calculated one from the Alexandria database"}, "ground_state": {"method": "r²SCAN", "program": "dft", "energy_above_hull_meV_per_atom": 28, "magnetic_order": "none"}, "notes_on_the_results": {"notes": ["The free electrons' plasma energy is 3.68 eV (4.0 along a, 3.6 along b and 3.4 along c). The plasmon is given for light polarised along a, where the crystal conducts best. That polarisation's ε₁ first rises through zero at 1.80 eV, but with an ε₂ of 13 that is too damped to count as a plasmon. The lowest zero that is sharp, or has little loss, is the plasmon at 10.70 eV.", "Up to 8 eV, the mean ε₂ of the transitions between bands has a local peak of 18 at 2.2 eV. For light polarised along a, the ε₂ of the transitions between bands is already over 1 at 0.3 eV, the lowest energy that is looked at, so no onset is given. A clear window, in which it stays under 1 just above the plasmon, is looked for only where the plasmon lies under 5 eV.", "The absorption of a small sphere of it in water has no strong, clear peak between 0.5 and 5 eV, but rises to 71 μm² per μm³ by 5 eV. The sphere's plasmon needs ε₁ near −3.5 and a small ε₂.", "From 5.20 eV to 5.58 eV, ε₁ is negative for one polarisation and positive for another, and that is the widest of several such stretches. But to count as hyperbolic it has to be larger in size than ε₂ in both, and no such range is 0.05 eV wide. Within that stretch it comes nearest at 5.32 eV, where ε is −0.29 + 6.2i along a, −0.17 + 6.1i along b and 0.20 + 5.8i along c."]}, "run_times": {"this_property": ["r²SCAN single point with independent-particle optics (12 atoms, 192 k-points, 96-point k-mesh for the optics, 257 bands, k·p interpolation between the k-points): 3.2 min on 4 vCPUs (AMD EPYC)."]}}